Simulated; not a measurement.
{"series": "on β-Si₃N₄(0001) with 6.0 NH₂ and 6.0 NH per nm²: NH₃ replaces one NMe₂ of grafted Hf(NMe₂)₄ after another", "what_changes": "the number of ligands already replaced", "about": "These values are gathered from the members' own records, and the series may have further members that aren't given here. A pair of members is compared in the methods that have both. The methods disagree on it if two put it in opposite orders, each by more than any stated margin, and it's otherwise too close to tell if one is within that margin. Signs are counted likewise. A percentage is null where the mean size is within the margin. Agreement between methods doesn't show that they're right.", "quantities": [{"quantity": "the barrier from the lowest earlier minimum on the surface to the saddle, in eV", "methods_and_checks": ["Plane-wave PAW DFT on slabs in the DFT code, with no zero-point terms. A learned potential proposed the structures, r²SCAN+rVV10 converged them, and any other method is a single point on those. This sort of step missed our check against measurements. Against 4 measured apparent activation energies, of silanes with silica's OH and of water with Al–CH₃, with zero-point terms added, r²SCAN+rVV10 was off by 0.27 eV on average (31% of their mean size), and too low in 2. On the same structures the error was 0.26 eV (30%) in HSE06-D3(BJ), 0.28 eV (33%) in rev-vdW-DF2, 0.48 eV (56%) in RPBE. Of 5 differences over 0.3 eV between those cases, r²SCAN+rVV10 had the right sign in 3, and was off by 0.45 eV (55%) on average. One reference was measured in supercritical CO₂, and one is our slope through two measured rates. No barrier of a metal precursor, or on a nitride, was checked. As a rough test of energies, one molecule's ligand exchanges in r²SCAN+rVV10 released this share of a whole cycle's measured heat, which includes the film's condensation: 72% for Al₂O₃. RPBE has no dispersion term, so can put a state that dispersion binds, as it does a large adsorbed molecule, far too high. The methods' agreement is therefore also counted without it."], "members": [{"member": "0", "r²SCAN+rVV10": 0.93, "HSE06-D3(BJ)": 0.92, "rev-vdW-DF2": 0.88, "RPBE": 0.79, "ωB97M-V": 1.03}, {"member": "1", "r²SCAN+rVV10": 0.8, "HSE06-D3(BJ)": 0.81, "rev-vdW-DF2": 0.74, "RPBE": 0.72, "ωB97M-V": 0.92}, {"member": "2", "note": "Its own record lists a doubt.", "r²SCAN+rVV10": 0.88, "HSE06-D3(BJ)": 0.88, "rev-vdW-DF2": 0.83, "RPBE": 0.74, "ωB97M-V": 1.02}], "agreement": {"margin": 0.03, "all methods but RPBE": {"on_each_member's_sign": {"agree": 3, "disagree": 0}, "on_each_pair's_order": {"agree": 2, "disagree": 0, "too_close_to_tell": 1}}, "all methods": {"on_each_member's_sign": {"agree": 3, "disagree": 0}, "on_each_pair's_order": {"agree": 1, "disagree": 0, "too_close_to_tell": 2}}, "HSE06-D3(BJ) against r²SCAN+rVV10": {"on_each_member's_sign": {"agree": 3, "disagree": 0}, "on_each_pair's_order": {"agree": 3, "disagree": 0}, "mean_difference": 0.0, "mean_absolute_difference_as_percent_of_the_mean_size": 0.8, "mean_absolute_difference_in_changes_between_members_as_percent_of_their_mean_size": 15.4}, "rev-vdW-DF2 against r²SCAN+rVV10": {"on_each_member's_sign": {"agree": 3, "disagree": 0}, "on_each_pair's_order": {"agree": 3, "disagree": 0}, "mean_difference": -0.0533, "mean_absolute_difference_as_percent_of_the_mean_size": 6.1, "mean_absolute_difference_in_changes_between_members_as_percent_of_their_mean_size": 7.7}, "ωB97M-V against r²SCAN+rVV10": {"on_each_member's_sign": {"agree": 3, "disagree": 0}, "on_each_pair's_order": {"agree": 2, "disagree": 0, "too_close_to_tell": 1}, "mean_difference": 0.12, "mean_absolute_difference_as_percent_of_the_mean_size": 13.8, "mean_absolute_difference_in_changes_between_members_as_percent_of_their_mean_size": 30.8}, "RPBE against r²SCAN+rVV10": {"on_each_member's_sign": {"agree": 3, "disagree": 0}, "on_each_pair's_order": {"agree": 2, "disagree": 0, "too_close_to_tell": 1}, "mean_difference": -0.12, "mean_absolute_difference_as_percent_of_the_mean_size": 13.8, "mean_absolute_difference_in_changes_between_members_as_percent_of_their_mean_size": 46.2}}}, {"quantity": "the largest rise on the whole way from the reactants to the products, any desorption included, in eV", "methods_and_checks": ["Plane-wave PAW DFT on slabs in the DFT code, with no zero-point terms. A learned potential proposed the structures, r²SCAN+rVV10 converged them, and any other method is a single point on those. This sort of step missed our check against measurements. Against 4 measured apparent activation energies, of silanes with silica's OH and of water with Al–CH₃, with zero-point terms added, r²SCAN+rVV10 was off by 0.27 eV on average (31% of their mean size), and too low in 2. On the same structures the error was 0.26 eV (30%) in HSE06-D3(BJ), 0.28 eV (33%) in rev-vdW-DF2, 0.48 eV (56%) in RPBE. Of 5 differences over 0.3 eV between those cases, r²SCAN+rVV10 had the right sign in 3, and was off by 0.45 eV (55%) on average. One reference was measured in supercritical CO₂, and one is our slope through two measured rates. No barrier of a metal precursor, or on a nitride, was checked. As a rough test of energies, one molecule's ligand exchanges in r²SCAN+rVV10 released this share of a whole cycle's measured heat, which includes the film's condensation: 72% for Al₂O₃. RPBE has no dispersion term, so can put a state that dispersion binds, as it does a large adsorbed molecule, far too high. The methods' agreement is therefore also counted without it."], "members": [{"member": "0", "r²SCAN+rVV10": 0.93, "HSE06-D3(BJ)": 0.92, "rev-vdW-DF2": 0.88, "RPBE": 0.79, "ωB97M-V": 1.03}, {"member": "1", "r²SCAN+rVV10": 0.93, "HSE06-D3(BJ)": 0.84, "rev-vdW-DF2": 0.78, "RPBE": 0.72, "ωB97M-V": 0.93}, {"member": "2", "note": "Its own record lists a doubt.", "r²SCAN+rVV10": 1.05, "HSE06-D3(BJ)": 0.98, "rev-vdW-DF2": 0.91, "RPBE": 0.74, "ωB97M-V": 1.05}], "agreement": {"margin": 0.03, "all methods but RPBE": {"on_each_member's_sign": {"agree": 3, "disagree": 0}, "on_each_pair's_order": {"agree": 1, "disagree": 0, "too_close_to_tell": 2}}, "all methods": {"on_each_member's_sign": {"agree": 3, "disagree": 0}, "on_each_pair's_order": {"agree": 0, "disagree": 1, "too_close_to_tell": 2}}, "HSE06-D3(BJ) against r²SCAN+rVV10": {"on_each_member's_sign": {"agree": 3, "disagree": 0}, "on_each_pair's_order": {"agree": 2, "disagree": 0, "too_close_to_tell": 1}, "mean_difference": -0.0567, "mean_absolute_difference_as_percent_of_the_mean_size": 5.8, "mean_absolute_difference_in_changes_between_members_as_percent_of_their_mean_size": 66.7}, "rev-vdW-DF2 against r²SCAN+rVV10": {"on_each_member's_sign": {"agree": 3, "disagree": 0}, "on_each_pair's_order": {"agree": 1, "disagree": 0, "too_close_to_tell": 2}, "mean_difference": -0.113, "mean_absolute_difference_as_percent_of_the_mean_size": 11.7, "mean_absolute_difference_in_changes_between_members_as_percent_of_their_mean_size": 83.3}, "ωB97M-V against r²SCAN+rVV10": {"on_each_member's_sign": {"agree": 3, "disagree": 0}, "on_each_pair's_order": {"agree": 1, "disagree": 0, "too_close_to_tell": 2}, "mean_difference": 0.0333, "mean_absolute_difference_as_percent_of_the_mean_size": 3.4, "mean_absolute_difference_in_changes_between_members_as_percent_of_their_mean_size": 83.3}, "RPBE against r²SCAN+rVV10": {"on_each_member's_sign": {"agree": 3, "disagree": 0}, "on_each_pair's_order": {"agree": 0, "disagree": 1, "too_close_to_tell": 2}, "mean_difference": -0.22, "mean_absolute_difference_as_percent_of_the_mean_size": 22.7, "mean_absolute_difference_in_changes_between_members_as_percent_of_their_mean_size": 141.7}}}, {"quantity": "the saddle's energy from the gas, in eV", "methods_and_checks": ["Plane-wave PAW DFT on slabs in the DFT code, with no zero-point terms. A learned potential proposed the structures, r²SCAN+rVV10 converged them, and any other method is a single point on those. This sort of step missed our check against measurements. Against 4 measured apparent activation energies, of silanes with silica's OH and of water with Al–CH₃, with zero-point terms added, r²SCAN+rVV10 was off by 0.27 eV on average (31% of their mean size), and too low in 2. On the same structures the error was 0.26 eV (30%) in HSE06-D3(BJ), 0.28 eV (33%) in rev-vdW-DF2, 0.48 eV (56%) in RPBE. Of 5 differences over 0.3 eV between those cases, r²SCAN+rVV10 had the right sign in 3, and was off by 0.45 eV (55%) on average. One reference was measured in supercritical CO₂, and one is our slope through two measured rates. No barrier of a metal precursor, or on a nitride, was checked. As a rough test of energies, one molecule's ligand exchanges in r²SCAN+rVV10 released this share of a whole cycle's measured heat, which includes the film's condensation: 72% for Al₂O₃. RPBE has no dispersion term, so can put a state that dispersion binds, as it does a large adsorbed molecule, far too high. The methods' agreement is therefore also counted without it."], "members": [{"member": "0", "r²SCAN+rVV10": 0.19, "HSE06-D3(BJ)": 0.19, "rev-vdW-DF2": 0.22, "RPBE": 0.49, "ωB97M-V": 0.35}, {"member": "1", "r²SCAN+rVV10": 0.21, "HSE06-D3(BJ)": 0.21, "rev-vdW-DF2": 0.22, "RPBE": 0.51, "ωB97M-V": 0.36}, {"member": "2", "note": "Its own record lists a doubt.", "r²SCAN+rVV10": 0.15, "HSE06-D3(BJ)": 0.14, "rev-vdW-DF2": 0.14, "RPBE": 0.3, "ωB97M-V": 0.34}], "agreement": {"margin": 0.03, "all methods but RPBE": {"on_each_member's_sign": {"agree": 3, "disagree": 0}, "on_each_pair's_order": {"agree": 0, "disagree": 0, "too_close_to_tell": 3}}, "all methods": {"on_each_member's_sign": {"agree": 3, "disagree": 0}, "on_each_pair's_order": {"agree": 0, "disagree": 0, "too_close_to_tell": 3}}, "HSE06-D3(BJ) against r²SCAN+rVV10": {"on_each_member's_sign": {"agree": 3, "disagree": 0}, "on_each_pair's_order": {"agree": 2, "disagree": 0, "too_close_to_tell": 1}, "mean_difference": -0.00333, "mean_absolute_difference_as_percent_of_the_mean_size": 1.8, "mean_absolute_difference_in_changes_between_members_as_percent_of_their_mean_size": 16.7}, "rev-vdW-DF2 against r²SCAN+rVV10": {"on_each_member's_sign": {"agree": 3, "disagree": 0}, "on_each_pair's_order": {"agree": 2, "disagree": 0, "too_close_to_tell": 1}, "mean_difference": 0.01, "mean_absolute_difference_as_percent_of_the_mean_size": 9.1, "mean_absolute_difference_in_changes_between_members_as_percent_of_their_mean_size": 66.7}, "ωB97M-V against r²SCAN+rVV10": {"on_each_member's_sign": {"agree": 3, "disagree": 0}, "on_each_pair's_order": {"agree": 0, "disagree": 0, "too_close_to_tell": 3}, "mean_difference": 0.167, "mean_absolute_difference_as_percent_of_the_mean_size": 90.9, "mean_absolute_difference_in_changes_between_members_as_percent_of_their_mean_size": 66.7}, "RPBE against r²SCAN+rVV10": {"on_each_member's_sign": {"agree": 3, "disagree": 0}, "on_each_pair's_order": {"agree": 2, "disagree": 0, "too_close_to_tell": 1}, "mean_difference": 0.25, "mean_absolute_difference_as_percent_of_the_mean_size": 136.4, "mean_absolute_difference_in_changes_between_members_as_percent_of_their_mean_size": 250.0}}}, {"quantity": "the adsorption energy, in eV", "methods_and_checks": ["Plane-wave PAW DFT on slabs in the DFT code, with no zero-point terms. A learned potential proposed the structures, r²SCAN+rVV10 converged them, and any other method is a single point on those. This sort of step missed our check against measurements. Against 4 measured apparent activation energies, of silanes with silica's OH and of water with Al–CH₃, with zero-point terms added, r²SCAN+rVV10 was off by 0.27 eV on average (31% of their mean size), and too low in 2. On the same structures the error was 0.26 eV (30%) in HSE06-D3(BJ), 0.28 eV (33%) in rev-vdW-DF2, 0.48 eV (56%) in RPBE. Of 5 differences over 0.3 eV between those cases, r²SCAN+rVV10 had the right sign in 3, and was off by 0.45 eV (55%) on average. One reference was measured in supercritical CO₂, and one is our slope through two measured rates. No barrier of a metal precursor, or on a nitride, was checked. As a rough test of energies, one molecule's ligand exchanges in r²SCAN+rVV10 released this share of a whole cycle's measured heat, which includes the film's condensation: 72% for Al₂O₃. RPBE has no dispersion term, so can put a state that dispersion binds, as it does a large adsorbed molecule, far too high. The methods' agreement is therefore also counted without it."], "members": [{"member": "0", "note": "In its adsorbed state a bond of the surface's own has already changed.", "r²SCAN+rVV10": -0.74, "HSE06-D3(BJ)": -0.73, "rev-vdW-DF2": -0.66, "RPBE": -0.3, "ωB97M-V": -0.68}, {"member": "1", "note": "In its adsorbed state a bond of the surface's own has already changed.", "r²SCAN+rVV10": -0.59, "HSE06-D3(BJ)": -0.6, "rev-vdW-DF2": -0.52, "RPBE": -0.21, "ωB97M-V": -0.56}, {"member": "2", "note": "Its own record lists a doubt. In its adsorbed state a bond of the surface's own has already changed.", "r²SCAN+rVV10": -0.73, "HSE06-D3(BJ)": -0.75, "rev-vdW-DF2": -0.69, "RPBE": -0.45, "ωB97M-V": -0.69}], "agreement": {"margin": 0.03, "all methods but RPBE": {"on_each_member's_sign": {"agree": 3, "disagree": 0}, "on_each_pair's_order": {"agree": 2, "disagree": 0, "too_close_to_tell": 1}}, "all methods": {"on_each_member's_sign": {"agree": 3, "disagree": 0}, "on_each_pair's_order": {"agree": 2, "disagree": 0, "too_close_to_tell": 1}}, "HSE06-D3(BJ) against r²SCAN+rVV10": {"on_each_member's_sign": {"agree": 3, "disagree": 0}, "on_each_pair's_order": {"agree": 2, "disagree": 0, "too_close_to_tell": 1}, "mean_difference": -0.00667, "mean_absolute_difference_as_percent_of_the_mean_size": 1.9, "mean_absolute_difference_in_changes_between_members_as_percent_of_their_mean_size": 20.0}, "rev-vdW-DF2 against r²SCAN+rVV10": {"on_each_member's_sign": {"agree": 3, "disagree": 0}, "on_each_pair's_order": {"agree": 2, "disagree": 0, "too_close_to_tell": 1}, "mean_difference": 0.0633, "mean_absolute_difference_as_percent_of_the_mean_size": 9.2, "mean_absolute_difference_in_changes_between_members_as_percent_of_their_mean_size": 26.7}, "ωB97M-V against r²SCAN+rVV10": {"on_each_member's_sign": {"agree": 3, "disagree": 0}, "on_each_pair's_order": {"agree": 2, "disagree": 0, "too_close_to_tell": 1}, "mean_difference": 0.0433, "mean_absolute_difference_as_percent_of_the_mean_size": 6.3, "mean_absolute_difference_in_changes_between_members_as_percent_of_their_mean_size": 20.0}, "RPBE against r²SCAN+rVV10": {"on_each_member's_sign": {"agree": 3, "disagree": 0}, "on_each_pair's_order": {"agree": 2, "disagree": 0, "too_close_to_tell": 1}, "mean_difference": 0.367, "mean_absolute_difference_as_percent_of_the_mean_size": 53.4, "mean_absolute_difference_in_changes_between_members_as_percent_of_their_mean_size": 106.7}}}, {"quantity": "the reaction energy, in eV", "methods_and_checks": ["Plane-wave PAW DFT on slabs in the DFT code, with no zero-point terms. A learned potential proposed the structures, r²SCAN+rVV10 converged them, and any other method is a single point on those. This sort of step missed our check against measurements. Against 4 measured apparent activation energies, of silanes with silica's OH and of water with Al–CH₃, with zero-point terms added, r²SCAN+rVV10 was off by 0.27 eV on average (31% of their mean size), and too low in 2. On the same structures the error was 0.26 eV (30%) in HSE06-D3(BJ), 0.28 eV (33%) in rev-vdW-DF2, 0.48 eV (56%) in RPBE. Of 5 differences over 0.3 eV between those cases, r²SCAN+rVV10 had the right sign in 3, and was off by 0.45 eV (55%) on average. One reference was measured in supercritical CO₂, and one is our slope through two measured rates. No barrier of a metal precursor, or on a nitride, was checked. As a rough test of energies, one molecule's ligand exchanges in r²SCAN+rVV10 released this share of a whole cycle's measured heat, which includes the film's condensation: 72% for Al₂O₃. RPBE has no dispersion term, so can put a state that dispersion binds, as it does a large adsorbed molecule, far too high. The methods' agreement is therefore also counted without it."], "members": [{"member": "0", "note": "In RPBE another of its products lies lower.", "r²SCAN+rVV10": -0.05, "HSE06-D3(BJ)": -0.05, "rev-vdW-DF2": -0.04, "RPBE": -0.38, "ωB97M-V": -0.04}, {"member": "1", "note": "In RPBE another of its products lies lower.", "r²SCAN+rVV10": 0.17, "HSE06-D3(BJ)": 0.17, "rev-vdW-DF2": 0.19, "RPBE": -0.04, "ωB97M-V": 0.13}, {"member": "2", "note": "Its own record lists a doubt. In RPBE another of its products lies lower.", "r²SCAN+rVV10": 0.15, "HSE06-D3(BJ)": 0.13, "rev-vdW-DF2": 0.14, "RPBE": -0.22, "ωB97M-V": 0.14}], "agreement": {"margin": 0.03, "all methods but RPBE": {"on_each_member's_sign": {"agree": 3, "disagree": 0}, "on_each_pair's_order": {"agree": 2, "disagree": 0, "too_close_to_tell": 1}}, "all methods": {"on_each_member's_sign": {"agree": 1, "disagree": 2}, "on_each_pair's_order": {"agree": 2, "disagree": 0, "too_close_to_tell": 1}}, "HSE06-D3(BJ) against r²SCAN+rVV10": {"on_each_member's_sign": {"agree": 3, "disagree": 0}, "on_each_pair's_order": {"agree": 2, "disagree": 0, "too_close_to_tell": 1}, "mean_difference": -0.00667, "mean_absolute_difference_as_percent_of_the_mean_size": 5.4, "mean_absolute_difference_in_changes_between_members_as_percent_of_their_mean_size": 9.1}, "rev-vdW-DF2 against r²SCAN+rVV10": {"on_each_member's_sign": {"agree": 3, "disagree": 0}, "on_each_pair's_order": {"agree": 2, "disagree": 0, "too_close_to_tell": 1}, "mean_difference": 0.00667, "mean_absolute_difference_as_percent_of_the_mean_size": 10.8, "mean_absolute_difference_in_changes_between_members_as_percent_of_their_mean_size": 13.6}, "ωB97M-V against r²SCAN+rVV10": {"on_each_member's_sign": {"agree": 3, "disagree": 0}, "on_each_pair's_order": {"agree": 2, "disagree": 0, "too_close_to_tell": 1}, "mean_difference": -0.0133, "mean_absolute_difference_as_percent_of_the_mean_size": 16.2, "mean_absolute_difference_in_changes_between_members_as_percent_of_their_mean_size": 22.7}, "RPBE against r²SCAN+rVV10": {"on_each_member's_sign": {"agree": 1, "disagree": 2}, "on_each_pair's_order": {"agree": 2, "disagree": 0, "too_close_to_tell": 1}, "mean_difference": -0.303, "mean_absolute_difference_as_percent_of_the_mean_size": 245.9, "mean_absolute_difference_in_changes_between_members_as_percent_of_their_mean_size": 72.7}}}]}